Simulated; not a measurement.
{"formula": "Ba2HfSnO6", "space_group": "Fm-3m", "property": "lattice thermal conductivity", "of": {"temperature_K": 300}, "method": {"name": "the phonons' Boltzmann equation with three-phonon, four-phonon and isotope scattering, and wave-like tunnelling between branches, on forces from r²SCAN", "program": "The DFT code, phono3py 4.13 and FourPhonon 1.3, with our own scripts for the force constants", "known_error": "In our test of r²SCAN near 300 K on 44 crystals that are bonded in three dimensions, it lay typically 13% above single crystals' measured values and 50% above polycrystals', and one in ten was off by a factor of 2."}, "notes": ["The crystal is taken as perfectly ordered, and any mixing of its elements on one kind of site, as in a solid solution, would usually lower the conductivity, and greatly if their masses differ widely.", "The conductivity is a mean over directions, for the perfect lattice as it is at 0 K, whether or not that survives to this temperature.", "The force constants were fitted to the forces in 52 randomly displaced supercells, with Born charges found by perturbation theory with r²SCAN.", "The strongest bonds set the cubic forces' share, which says little of a loosely held atom.", "The carriers' medians are weighted by the heat that each mode carries, and that of the free path needn't be the product of the other two. These medians follow whichever modes still carry the heat, so more scattering can raise them.", "Branches are counted from the lowest at each wavevector.", "The phonons' mesh has 729 wavevectors, and a listed mode's share of the heat is that of all its equivalent wavevectors together. The modes nearest Γ also stand for the longer waves that the mesh misses, so their shares, and those of the lowest frequencies, depend on the mesh.", "Tunnelling between branches is in the conductivity, and is left out of the shares of the heat and of the medians.", "Wavevectors q are in the reciprocal axes of the conventional cell.", "The values leave out spin–orbit coupling.", "The remaining notes are on the crystal's structure and ground state.", "The gap in r²SCAN is typically 20 to 30% too narrow, by our tests."], "values": {"conductivity_W_per_m_K": 9.1, "isotopically_pure_conductivity_W_per_m_K": 9.2, "conductivity_in_100_nm_grains_W_per_m_K": 6.3, "frequency_below_which_heat_is_carried_in_100_nm_grains_cm-1": {"50%": 136, "90%": 306}, "percent_of_heat_by_the_lowest_three_branches_in_100_nm_grains": 38, "lattice_thermal_diffusivity_mm2_per_s": 3.8, "isochoric_heat_capacity_MJ_per_m3_K": 2.39, "heat_carriers": {"median_free_path_nm": 19, "median_speed_km_per_s": 2.9, "median_lifetime_ps": 9.0, "percent_of_heat_capacity_that_carries_half_the_heat": 2.0}, "frequency_below_which_heat_is_carried_cm-1": {"50%": 85, "90%": 279}, "percent_of_heat_by_frequency_cm-1": {"0 to 50": 27, "50 to 100": 28, "100 to 150": 18, "150 to 200": 10, "200 to 250": 4, "250 to 300": 5, "300 to 350": 5, "over 350": 3}, "percent_of_heat_by_branch": {"1": 14, "2": 16, "3": 24, "4": 1, "5": 1, "6": 1, "7 to 30": 43}, "modes_that_carry_the_most_heat": [{"branch": 3, "at": "q = (1/9, 1/9, 1/9)", "equivalent_wavevectors": 8, "frequency_cm-1": 47, "speed_km_per_s": 6.0, "lifetime_ps": 42, "percent_of_heat": 9.6}, {"branch": 3, "at": "q = (1/3, 1/9, 1/9)", "equivalent_wavevectors": 24, "frequency_cm-1": 85, "speed_km_per_s": 4.8, "lifetime_ps": 16, "percent_of_heat": 4.9}, {"branch": 3, "at": "q = (2/9, 0, 0)", "equivalent_wavevectors": 6, "frequency_cm-1": 54, "speed_km_per_s": 5.7, "lifetime_ps": 27, "percent_of_heat": 3.9}, {"branch": 2, "at": "q = (1/9, 1/9, 1/9)", "equivalent_wavevectors": 8, "frequency_cm-1": 28, "speed_km_per_s": 3.4, "lifetime_ps": 49, "percent_of_heat": 3.8}, {"branch": 1, "at": "q = (1/9, 1/9, 1/9)", "equivalent_wavevectors": 8, "frequency_cm-1": 28, "speed_km_per_s": 3.4, "lifetime_ps": 49, "percent_of_heat": 3.8}, {"branch": 3, "at": "q = (2/9, 2/9, 0)", "equivalent_wavevectors": 12, "frequency_cm-1": 75, "speed_km_per_s": 5.3, "lifetime_ps": 17, "percent_of_heat": 3.6}, {"branch": 1, "at": "q = (2/9, 0, 0)", "equivalent_wavevectors": 6, "frequency_cm-1": 31, "speed_km_per_s": 3.3, "lifetime_ps": 48, "percent_of_heat": 2.4}, {"branch": 2, "at": "q = (2/9, 0, 0)", "equivalent_wavevectors": 6, "frequency_cm-1": 31, "speed_km_per_s": 3.3, "lifetime_ps": 48, "percent_of_heat": 2.4}], "heat_capacity_weighted_anharmonic_linewidth_percent_of_frequency": 1.6, "cubic_forces_at_classical_thermal_displacements_percent_of_harmonic": 14, "four_phonon_percent_of_heat_carrying_phonons_scattering": 11, "tunnelling_percent_of_conductivity": 4}, "structure": {"cell": {"a": 8.304}, "sites": [["Ba", "8c", 0.25, 0.25, 0.25], ["Hf", "4a", 0, 0, 0], ["Sn", "4b", 0.5, 0.5, 0.5], ["O", "24e", 0.2505, 0, 0]], "relaxed_in": "r²SCAN", "starting_structure": "a calculated one from the Alexandria database"}, "ground_state": {"method": "r²SCAN", "program": "dft", "energy_above_hull_meV_per_atom": 0, "magnetic_order": "none"}, "notes_on_the_results": {"notes": ["The conductivity would be 14% higher without four-phonon scattering, and 1% lower in the relaxation-time approximation.", "Our own correction for the longest sound waves, which phono3py's mesh samples poorly, gives 12% of the conductivity.", "The grains' walls are taken to scatter every phonon. The conductivity in grains includes 0.36 W/(m K) of tunnelling, which was calculated again with the walls' scattering added to the modes' widths.", "Tunnelling isn't calculated again for the mean values without four-phonon scattering and with one isotope of each element, but is held at 0.36 W/(m K).", "By the fitted force constants, the lowest optical mode at Γ is 95 cm⁻¹, with 100% of its kinetic energy on O; and the lowest mode of the waves that double the cell, at L, is 86 cm⁻¹, moving the atoms mostly across the wavevector, with 78% of its kinetic energy on Ba and 20% on Hf. A mode can be low because its atoms are heavy, so these shares needn't show which atom is held most loosely.", "A separate calculation of its harmonic spectrum, by frozen waves, found no imaginary mode at its own wavevectors."]}, "run_times": {"this_property": ["Drawing of randomly displaced supercells: 1 s on 4 vCPUs (AMD EPYC).", "r²SCAN single point, 32 runs: from 15 s (30 atoms, 9 k-points) to 30 s (40 atoms, 12 k-points) on 4 vCPUs (AMD EPYC), summing to 12 min.", "r²SCAN single point, 24 runs (50 atoms): from 10 s (2×2×2 k-mesh) to 34 s (9 k-points) on 16 vCPUs, summing to 5.5 min.", "r²SCAN DFPT permittivity and Born charges with their ground state (10 atoms, 4×4×4 k-mesh, further k-points of its own for the field's response): 16 s on 4 vCPUs (AMD EPYC).", "phono3py and FourPhonon, phonon Boltzmann transport with three-phonon scattering and randomly sampled four-phonon processes, after a fit of force constants to given forces (10 atoms, 729 three-phonon q-points): 63 s on 16 vCPUs (AMD EPYC).", "Together these used 2.6 vCPU-hours."]}}